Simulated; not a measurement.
{"formula": "Ta2NbSe4", "space_group": "C2/m", "property": "relaxed structure and formation energy", "method": {"name": "r²SCAN", "program": "dft", "known_error": "On compounds other than oxides and halides in our tests, it missed measured formation enthalpies by 0.06 eV per atom and volumes by 1.6% on average. Its competing phases and elements may have used any of our builds. Put on one zero, their energies agreed within 0.13 meV per atom in nine of ten, but about one magnetic run in fifty ended in another state."}, "notes": ["A learned potential took the relaxation's first steps, and DFT finished it. No distortion of lower symmetry was looked for, except any that an order of spins or orbitals brings, so the crystal may be unstable against one.", "The values with spin–orbit coupling rest on a further run, with no atom moved and the spins started along c. All the others leave it out.", "The hull is built from a list of measured and predicted phases of these elements, in the same method. Most of those were relaxed by a learned potential and then loosely by DFT, which in a few left the potential's cell as it was.", "In our tests the cohesive energies of 22 transition metals missed by 0.4 eV per atom on average, and a compound carries its elements' errors in proportion.", "The states at the Fermi level are averaged over about 0.1 eV.", "A label such as Se1 counts that element's sites, in the structure's order.", "The formation energy is relative to bcc Ta, bcc Nb and trigonal Se.", "Our list of phases has no other structure of this formula, so none was compared.", "r²SCAN can give a metal moments that are too large, or that the real one lacks, and can choose the wrong order."], "structure": {"cell": {"a": 14.178, "b": 3.47, "c": 6.333, "beta": 114.58}, "sites": [["Ta", "4i", 0.2555, 0, 0.3246], ["Nb", "2a", 0, 0, 0], ["Se", "4i", 0.1048, 0, 0.4537], ["Se", "4i", 0.3583, 0, 0.0209]], "relaxed_in": "r²SCAN", "before_relaxation": {"source": "a calculated one from the Alexandria database", "space_group": "C2/m", "cell": {"a": 14.23, "b": 3.375, "c": 6.386, "beta": 113.95}, "sites": [["Ta", "4i", 0.2549, 0, 0.322], ["Nb", "2a", 0, 0, 0], ["Se", "4i", 0.1024, 0, 0.4468], ["Se", "4i", 0.36, 0, 0.0293]]}}, "values": {"formation_energy_eV_per_atom": -0.859, "energy_above_hull_meV_per_atom": 44, "cohesive_energy_eV_per_atom": 5.49, "band_gap_eV": 0.0, "states_at_fermi_level_per_eV_per_atom": 0.38, "unenhanced_sommerfeld_coefficient_mJ_per_K2_per_mol_of_atoms": 0.9, "density_g_per_cm3": 9.03, "volume_Å3_per_atom": 20.24, "magnetic_order": "antiferromagnetic", "kind_of_order_is_decided_in_this_method": true, "net_moment_μB_per_formula_unit": 0.0, "formation_energy_with_spin_orbit_eV_per_atom": -0.855, "band_gap_with_spin_orbit_eV": 0.0, "states_at_fermi_level_with_spin_orbit_per_eV_per_atom": 0.38, "dimensions_of_bonding": 3, "is_polar": false, "nearest_neighbours_Å": {"Ta–Se": 2.57, "Nb–Se": 2.63}, "neighbours": {"Ta": "6 Se at 2.57 to 2.86 Å, 4 Ta (2 at 2.87 and 2 at 3.47 Å) and 1 Nb at 3.34 Å [TaSe₆ octahedron, uneven bonds, angles 76 to 112°]", "Nb": "6 Se (2 at 2.63 and 4 at 2.70 Å), 2 Ta at 3.34 Å and 2 Nb at 3.47 Å [NbSe₆ octahedron, angles 80 to 100°]", "Se1": "3 Ta (2 at 2.57 and 1 at 2.59 Å) and 1 Nb at 2.63 Å", "Se2": "2 Nb at 2.70 Å and 3 Ta (2 at 2.73 and 1 at 2.86 Å)"}, "lowest_mixture_of_other_formulas": [{"formula": "Ta3Se4", "space_group": "P6_3/m", "share_of_atoms": 0.667, "formation_energy_eV_per_atom": -0.84, "structure_is_by_analogy": true}, {"formula": "Nb3Se4", "space_group": "P6_3/m", "share_of_atoms": 0.333, "formation_energy_eV_per_atom": -1.028, "structure_is_from": "the Materials Project"}], "energy_above_that_mixture_meV_per_atom": 44}, "notes_on_the_results": {"notes": ["Through its 6 Se, Ta shares a face with 1 Nb, edges with 6 Ta, and corners with 6 Nb. Through its 6 Se, Nb shares faces with 2 Ta, edges with 2 Nb, and corners with 12 Ta."]}, "run_times": {"relaxation_and_ground_state": ["The learned potential PET-MAD, first guess at the structure, which DFT may not use (7 atoms): 14 s on 4 vCPUs (AMD EPYC).", "r²SCAN single point, 6 runs (7 atoms): from 15 s (240 k-points, light settings) to 38 s (288 k-points, spin-polarised, light settings) on 4 vCPUs, summing to 2.2 min.", "r²SCAN single point, 12 runs (spin-polarised): from 9 s (7 atoms, 360 k-points, light settings) to 42 s (28 atoms, 72 k-points, light settings) on 16 vCPUs, summing to 4.3 min.", "r²SCAN relaxation, 2 runs (spin-polarised): 22 s (7 atoms, 288 k-points, 7 steps) and 27 s (14 atoms, 150 k-points, 6 steps) on 16 vCPUs (AMD EPYC).", "r²SCAN single point with band energies (14 atoms, 336 k-points, bands at 454 k-points, spin-polarised): 63 s on 16 vCPUs (AMD EPYC).", "r²SCAN single point with density of states (14 atoms, 72 k-points, 576-point k-mesh for the density of states, spin-polarised): 41 s on 16 vCPUs (AMD EPYC).", "r²SCAN+SOC single point with density of states (14 atoms, 72 k-points, 576-point k-mesh for the density of states): 2.6 min on 16 vCPUs (AMD EPYC).", "Together these used 2.7 vCPU-hours."]}}